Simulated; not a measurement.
{"formula": "CuFe2S3", "space_group": "Pnma", "property": "phonon spectrum", "method": {"name": "harmonic phonons by finite displacements in r²SCAN", "program": "The DFT code for the forces and phonopy 4.13 for the interpolation, with our own scripts for the force constants and sums", "known_error": "In our tests of r²SCAN on magnetic insulators, mostly with a U, the highest optical frequency at Γ, without any longitudinal shift, was typically 1% from the measured one and at worst 35% (17 crystals), and the entropy, which lacks the spins' part, up to 22% too low (4)."}, "notes": ["The force constants are from frozen waves at 8 distinct wavevectors, on a superlattice that is at least 12 Å across.", "The LO–TO splitting is from Born charges and ε∞ found by perturbation theory with PBEsol+U, on the crystal as relaxed in PBEsol+U, with a U of 3.5 eV on Fe, so the longitudinal modes and the highest frequency are less sure than the rest.", "The optical frequencies at Γ are without the shift of the longitudinal modes.", "The sums over the modes are given whether or not the crystal survives to each temperature, and leave out anharmonicity, thermal expansion and the spins' part.", "An instability between the calculated wavevectors could be missed, as could a weak one to a uniform strain.", "The Debye temperature is that of a Debye spectrum with the same mean frequency, and can lie far from the usual one, which rests on the sound waves.", "The dispersion's lines are in the reciprocal axes of the conventional cell, and run from Γ up to the wave that doubles the primitive cell. A point with * is interpolated, which is least sure for the lowest branches, and can make a real mode imaginary. At ζ = 0 the longitudinal modes have their shift for that direction.", "Wavevectors q are in the reciprocal axes of the conventional cell.", "The remaining notes are on the crystal's structure and ground state.", "r²SCAN's large moments can open a gap in a chalcogenide or pnictide of Fe, Co or Ni that is really a metal, as FeSe is, though a real gap may also be over twice as wide.", "r²SCAN can choose the wrong magnetic order, or give one to a crystal that really has none."], "structure": {"cell": {"a": 6.224, "b": 11.027, "c": 6.426}, "sites": [["Cu", "4c", 0.1194, 0.25, 0.0812], ["Fe", "8d", 0.1326, 0.0858, 0.5829], ["S", "4c", 0.2548, 0.25, 0.4103], ["S", "8d", 0.2357, 0.5857, 0.4104]], "relaxed_in": "r²SCAN", "starting_structure": "a measured one from the Crystallography Open Database"}, "values": {"has_imaginary_modes": false, "highest_frequency_cm-1": 403, "optical_frequencies_at_gamma_cm-1": [62, 64, 67, 71, 74, 75, 76, 84, 84, 91, 95, 99, 101, 103, 105, 106, 109, 112, 117, 126, 130, 131, 138, 140, 160, 163, 176, 177, 178, 188, 190, 191, 205, 245, 248, 255, 261, 266, 280, 283, 284, 285, 289, 291, 294, 298, 300, 304, 305, 308, 311, 315, 319, 331, 335, 336, 337, 344, 350, 357, 373, 375, 376, 377, 381, 383, 383, 395, 398], "highest_longitudinal_frequency_at_gamma_cm-1": 403, "frequencies_at_zone_boundary_cm-1": {"q = (0, 1/2, 0)": [32, 32, 38, 38, 73, 73, 77, 77, 79, 79, 86, 86, 92, 92, 98, 98, 104, 104, 106, 106, 110, 110, 116, 116, 130, 130, 162, 162, 171, 171, 176, 176, 187, 187, 197, 197, 252, 252, 254, 254, 273, 273, 283, 283, 285, 285, 294, 294, 302, 302, 306, 306, 309, 309, 317, 317, 333, 333, 337, 337, 347, 347, 371, 371, 376, 376, 381, 381, 382, 382, 396, 396], "q = (1/2, 0, 0)": [51, 51, 54, 54, 73, 73, 74, 74, 83, 83, 88, 88, 89, 89, 104, 104, 106, 106, 106, 106, 116, 116, 119, 119, 127, 127, 152, 152, 173, 173, 189, 189, 190, 190, 194, 194, 251, 251, 259, 259, 279, 279, 284, 284, 284, 284, 293, 293, 294, 294, 299, 299, 308, 308, 315, 315, 334, 334, 338, 338, 349, 349, 358, 358, 377, 377, 385, 385, 385, 385, 392, 392], "q = (0, 0, 1/2)": [55, 55, 57, 57, 72, 72, 75, 75, 77, 77, 79, 79, 93, 93, 97, 97, 105, 105, 111, 111, 116, 116, 120, 120, 129, 129, 160, 160, 162, 162, 182, 182, 183, 183, 197, 197, 251, 251, 255, 255, 279, 279, 282, 282, 283, 283, 292, 292, 297, 297, 301, 301, 308, 308, 312, 312, 343, 343, 344, 344, 350, 350, 359, 359, 378, 378, 386, 386, 388, 388, 391, 391], "q = (0, 1/2, 1/2)": [62, 62, 62, 62, 69, 69, 71, 71, 77, 77, 83, 83, 94, 94, 104, 104, 105, 105, 108, 108, 113, 113, 121, 121, 134, 134, 140, 140, 176, 176, 180, 180, 185, 185, 192, 192, 251, 251, 255, 255, 280, 280, 280, 280, 283, 283, 294, 294, 297, 297, 299, 299, 309, 309, 311, 311, 342, 342, 343, 343, 354, 354, 359, 359, 380, 380, 382, 382, 390, 390, 390, 390], "q = (1/2, 1/2, 0)": [62, 62, 62, 62, 71, 71, 71, 71, 81, 81, 81, 81, 102, 102, 102, 102, 106, 106, 106, 106, 114, 114, 114, 114, 138, 138, 138, 138, 182, 182, 182, 182, 192, 192, 192, 192, 255, 255, 255, 255, 281, 281, 281, 281, 290, 290, 290, 290, 296, 296, 296, 296, 312, 312, 312, 312, 336, 336, 336, 336, 354, 354, 354, 354, 380, 380, 380, 380, 390, 390, 390, 390], "q = (1/2, 0, 1/2)": [67, 67, 73, 73, 80, 80, 81, 81, 81, 81, 84, 84, 88, 88, 91, 91, 97, 97, 102, 102, 115, 115, 121, 121, 154, 154, 162, 162, 173, 173, 174, 174, 186, 186, 191, 191, 255, 255, 257, 257, 280, 280, 282, 282, 287, 287, 289, 289, 296, 296, 300, 300, 302, 302, 304, 304, 342, 342, 347, 347, 349, 349, 355, 355, 376, 376, 382, 382, 387, 387, 395, 395], "q = (1/2, 1/2, 1/2)": [72, 72, 72, 72, 82, 82, 82, 82, 84, 84, 84, 84, 86, 86, 86, 86, 102, 102, 102, 102, 116, 116, 116, 116, 159, 159, 159, 159, 173, 173, 173, 173, 187, 187, 187, 187, 255, 255, 255, 255, 281, 281, 281, 281, 290, 290, 290, 290, 296, 296, 296, 296, 304, 304, 304, 304, 343, 343, 343, 343, 353, 353, 353, 353, 378, 378, 378, 378, 392, 392, 392, 392]}, "dispersion_cm-1": {"(ζ, 0, 0)": {"ζ = 0": [0, 0, 0, 62, 64, 67, 71, 74, 75, 76, 84, 84, 91, 95, 99, 101, 103, 105, 106, 109, 112, 117, 126, 130, 131, 138, 140, 160, 163, 176, 177, 178, 189, 190, 191, 205, 245, 248, 261, 262, 266, 280, 284, 284, 285, 289, 291, 294, 298, 300, 304, 305, 308, 311, 315, 319, 331, 335, 336, 338, 344, 350, 357, 373, 375, 376, 377, 381, 383, 395, 398, 403], "ζ = 1/4*": [28, 31, 64, 65, 67, 69, 70, 74, 75, 80, 83, 85, 92, 93, 95, 98, 103, 103, 107, 111, 114, 117, 122, 123, 124, 144, 152, 153, 159, 177, 182, 183, 190, 191, 192, 202, 248, 250, 259, 261, 272, 277, 284, 285, 287, 290, 291, 293, 299, 299, 300, 300, 303, 312, 314, 316, 333, 335, 337, 338, 345, 351, 355, 366, 375, 379, 379, 380, 387, 392, 396, 397], "ζ = 1/2": [51, 51, 54, 54, 73, 73, 74, 74, 83, 83, 88, 88, 89, 89, 104, 104, 106, 106, 106, 106, 116, 116, 119, 119, 127, 127, 152, 152, 173, 173, 189, 189, 190, 190, 194, 194, 251, 251, 259, 259, 279, 279, 284, 284, 284, 284, 293, 293, 294, 294, 299, 299, 308, 308, 315, 315, 334, 334, 338, 338, 349, 349, 358, 358, 377, 377, 385, 385, 385, 385, 392, 392]}, "(0, ζ, 0)": {"ζ = 0": [0, 0, 0, 62, 64, 67, 71, 74, 75, 76, 84, 84, 91, 95, 99, 101, 103, 105, 106, 109, 112, 117, 126, 130, 131, 137, 140, 160, 163, 176, 177, 178, 188, 190, 191, 205, 245, 255, 261, 263, 266, 280, 283, 284, 285, 289, 291, 294, 299, 300, 304, 305, 308, 311, 315, 319, 331, 335, 336, 337, 344, 350, 370, 373, 375, 376, 378, 381, 383, 383, 395, 398], "ζ = 1/4*": [17, 19, 37, 49, 55, 74, 75, 76, 77, 82, 84, 88, 90, 93, 95, 102, 105, 106, 107, 108, 112, 115, 118, 123, 130, 131, 157, 161, 163, 176, 177, 177, 188, 189, 193, 202, 248, 252, 259, 259, 268, 278, 283, 283, 285, 287, 292, 297, 298, 304, 304, 305, 307, 310, 316, 318, 331, 334, 336, 337, 345, 349, 370, 372, 376, 376, 379, 381, 382, 383, 395, 398], "ζ = 1/2": [32, 32, 38, 38, 73, 73, 77, 77, 79, 79, 86, 86, 92, 92, 98, 98, 104, 104, 106, 106, 110, 110, 116, 116, 130, 130, 162, 162, 171, 171, 176, 176, 187, 187, 197, 197, 252, 252, 254, 254, 273, 273, 283, 283, 285, 285, 294, 294, 302, 302, 306, 306, 309, 309, 317, 317, 333, 333, 337, 337, 347, 347, 371, 371, 376, 376, 381, 381, 382, 382, 396, 396]}, "(0, 0, ζ)": {"ζ = 0": [0, 0, 0, 62, 64, 67, 71, 74, 75, 76, 84, 84, 91, 95, 99, 101, 103, 105, 106, 109, 112, 117, 126, 130, 131, 137, 140, 161, 163, 176, 177, 178, 188, 190, 191, 205, 245, 248, 255, 263, 266, 280, 283, 284, 285, 291, 291, 294, 298, 300, 304, 305, 311, 313, 315, 319, 335, 336, 336, 337, 344, 350, 357, 373, 375, 376, 377, 381, 383, 395, 396, 398], "ζ = 1/4*": [30, 31, 62, 65, 68, 69, 70, 71, 77, 80, 82, 85, 87, 93, 93, 99, 101, 105, 106, 108, 116, 118, 123, 124, 125, 145, 148, 164, 165, 170, 171, 176, 189, 191, 192, 203, 248, 251, 255, 259, 271, 280, 280, 282, 284, 291, 292, 293, 295, 300, 300, 305, 305, 312, 312, 317, 338, 339, 341, 343, 347, 350, 356, 368, 376, 377, 380, 384, 385, 392, 393, 397], "ζ = 1/2": [55, 55, 57, 57, 72, 72, 75, 75, 77, 77, 79, 79, 93, 93, 97, 97, 105, 105, 111, 111, 116, 116, 120, 120, 129, 129, 160, 160, 162, 162, 182, 182, 183, 183, 197, 197, 251, 251, 255, 255, 279, 279, 282, 282, 283, 283, 292, 292, 297, 297, 301, 301, 308, 308, 312, 312, 343, 343, 344, 344, 350, 350, 359, 359, 378, 378, 386, 386, 388, 388, 391, 391]}}, "density_of_states": {"bin_width_cm-1": 25, "percent_of_modes": [0, 1, 8, 13, 12, 2, 5, 8, 0, 0, 6, 15, 7, 7, 4, 11, 0]}, "mean_frequency_cm-1": 219, "mean_frequency_by_element_cm-1": {"Cu": 124, "Fe": 194, "S": 267}, "debye_temperature_of_the_mean_frequency_K": 420, "widest_gap_cm-1": 40, "branch_groups": [{"branches": 36, "range_cm-1": [0, 205], "kinetic_energy_percent": {"Fe": 43, "Cu": 30, "S": 26}}, {"branches": 20, "range_cm-1": [245, 319], "kinetic_energy_percent": {"S": 73, "Fe": 22}}, {"branches": 16, "range_cm-1": [331, 403], "kinetic_energy_percent": {"S": 75, "Fe": 25}}], "zero_point_energy_meV_per_atom": 40.7, "vibrational_free_energy_meV_per_atom": {"50 K": 40, "100 K": 37, "200 K": 21, "298 K": -4, "600 K": -124, "1000 K": -341}, "vibrational_entropy_J_per_K_mol_atoms": {"50 K": 3.1, "100 K": 9.4, "200 K": 20.7, "298 K": 29.2, "600 K": 45.6, "1000 K": 58.1}, "isochoric_heat_capacity_J_per_K_mol_atoms": {"50 K": 6.0, "100 K": 12.6, "200 K": 19.8, "298 K": 22.3, "600 K": 24.2, "1000 K": 24.7}, "isochoric_specific_heat_at_298_K_J_per_g_K": 0.494, "mean_on_site_force_constant_N_per_m": {"Cu": 74, "Fe": 161, "S": 154}, "rms_displacement_along_one_axis_at_298_K_Å": {"Cu": 0.12, "Fe": 0.101, "S": 0.101}, "rms_displacement_along_one_axis_at_0_K_Å": {"Cu": 0.052, "Fe": 0.047, "S": 0.052}, "rms_displacement_by_axis_at_298_K_Å": {"Cu": {"a": 0.115, "b": 0.125, "c": 0.121}, "Fe": {"a": 0.104, "b": 0.1, "c": 0.098}, "S": {"a": 0.103, "b": 0.102, "c": 0.099}}}, "measured": ["Measured: standard entropy 205 J/(mol K) (cubanite, 298 K)."], "ground_state": {"method": "r²SCAN", "program": "dft", "energy_above_hull_meV_per_atom": 0, "magnetic_order": "antiferromagnetic"}, "notes_on_the_results": {"notes": ["The zone's boundary is listed only where a wave doubles the cell. The softest mode there has 41% of its kinetic energy on Fe, 34% on S and 25% on Cu, and moves the atoms mostly along a.", "The forces are those of its calculated antiferromagnetic order at 0 K."]}, "run_times": {"this_property": ["r²SCAN single point, 87 runs (spin-polarised): from 60 s (24 atoms, 128 k-points) to 7.7 min (48 atoms, 64 k-points) on 16 vCPUs, summing to 5.5 h.", "PBEsol+U single point (24 atoms, 24 k-points, spin-polarised): 35 s on 4 vCPUs (AMD EPYC).", "PBEsol+U single point, 2 runs (24 atoms, spin-polarised): 24 s (90 k-points) and 33 s (128 k-points) on 16 vCPUs (AMD EPYC).", "PBEsol+U relaxation (24 atoms, 48 k-points, spin-polarised, 5 steps): 29 s on 16 vCPUs (AMD EPYC).", "PBEsol+U single point with band energies, 3 runs (24 atoms, 90 k-points, spin-polarised): from 45 s (bands at 50 k-points) to 68 s (bands at 118 k-points) on 16 vCPUs (AMD EPYC), summing to 2.6 min.", "PBEsol+U DFPT permittivity and Born charges with their ground state (24 atoms, 75 k-points, 480-point k-mesh for the field's response in a reduced basis, spin-polarised): 16 min on 32 vCPUs (Intel Xeon).", "phonopy, phonon spectrum and thermal properties from given force constants (24 atoms): 8 s on 4 vCPUs (Intel Xeon).", "phonopy, phonon density of states from given force constants (24 atoms): 2 s on 4 vCPUs (Intel Xeon).", "phonopy, phonon dispersion from given force constants (24 atoms): 2 s on 4 vCPUs (Intel Xeon).", "Together these used 98 vCPU-hours."]}}